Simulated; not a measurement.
{"formula": "BaAgCmSe3", "space_group": "Cmcm", "property": "electric field gradients and quadrupole couplings", "method": {"name": "r²SCAN+rVV10", "program": "dft", "known_error": "In our tests on 74 crystals, none a known magnet or with a U, 83 quadrupole couplings lay typically 10% from the measured ones, but small ones can be far off, and in four salts with nearly degenerate d orbitals Fe's Mössbauer splittings were mostly 1.6 to 3 times too large."}, "notes": ["The gradients are for atoms at rest. Vzz is the tensor's principal value of largest size. A coupling is the size of eQVzz/h, for the isotope's tabulated quadrupole moment Q (Stone, IAEA, INDC(NDS)-0833, 2021). A site's number counts its element's sites in the structure's order.", "Spin–orbit coupling is left out, which can move the gradients at and beside Cm. In our tests it moved some heavy elements' by next to nothing, and Bi's in Bi₂Se₃ by over half.", "The gradients are those of the magnetic state, whose order, uneven filling of the orbitals or slight distortion can give a site a gradient or an asymmetry that the structure's symmetry forbids. Where it makes a site's atoms differ, the largest is given. An NQR line leaves out the hyperfine field of that order, which would split it.", "The remaining notes are on the crystal's structure and ground state.", "Nearly all the compounds of Cm from which the hull is built are copies of like elements' compounds, so a missing competing phase is likelier than usual.", "The gap in r²SCAN+rVV10 is typically 20 to 30% too narrow, by our tests.", "With spin–orbit coupling a gap in r²SCAN+rVV10 is usually too narrow, so it needn't be nearer the real one than the gap without.", "r²SCAN+rVV10 can choose the wrong magnetic order, or give one to a crystal that really has none."], "caution": "Some of these results are doubtful; see the notes after them.", "values": {"sites": {"Ag": {"Vzz_1e21_V_per_m2": 2.34, "asymmetry": 0.99}, "Ba": {"Vzz_1e21_V_per_m2": -1.53, "asymmetry": 0.2, "Vzz_axis": "along a", "isotope": "137Ba", "quadrupole_coupling_size_MHz": 8.73, "highest_NQR_line_MHz": 4.39}, "Cm": {"Vzz_1e21_V_per_m2": null}, "Se1": {"Vzz_1e21_V_per_m2": -9.0, "asymmetry": 0.49}, "Se2": {"Vzz_1e21_V_per_m2": 11.0, "asymmetry": 0.16}}}, "structure": {"cell": {"a": 4.296, "b": 14.134, "c": 10.801}, "sites": [["Ag", "4c", 0, 0.4697, 0.25], ["Ba", "4c", 0, 0.7502, 0.25], ["Cm", "4a", 0, 0, 0], ["Se", "4c", 0, 0.0799, 0.25], ["Se", "8f", 0, 0.3614, 0.0532]], "relaxed_in": "r²SCAN+rVV10", "starting_structure": "a guess, made by putting other elements into another crystal's structure, with its cell estimated from like compounds, by learned potentials and a fit to DFT's volumes"}, "ground_state": {"method": "r²SCAN+rVV10", "program": "dft", "energy_above_hull_meV_per_atom": 0, "magnetic_order": "antiferromagnetic"}, "notes_on_the_results": {"notes": ["In 10²¹ V/m², Vzz comes out as +10.3 (asymmetry 0.02) at Cm. That isn't given as a value, since the f shell may be partly filled, and this calculation can't be relied on for which of its orbitals are filled.", "Where the asymmetry is near 1, Vzz's sign and axis say little.", "The remaining notes are on the crystal's structure and ground state.", "The ground state's band edges weren't searched for again with spin–orbit coupling, so its gap with that may be too wide."]}, "run_times": {"this_property": ["r²SCAN+rVV10 single point with electric field gradients (24 atoms, 72 k-points, spin-polarised): 1.9 min on 16 vCPUs (Intel Xeon)."]}}